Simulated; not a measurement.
{"formula": "CuNbN2", "space_group": "R-3m", "property": "electronic permittivity and Born charges", "method": {"name": "HSE06 perturbation theory, with the ions held, on the structure from r²SCAN", "program": "dft", "known_error": "In our tests of HSE06 on 19 crystals without moments, the electronic permittivity was typically 2% from the measured one, and at worst 35% too low."}, "notes": ["The indices and the reflectance, at normal incidence, hold well below the gap and above the vibrations, and the polarisability is by Clausius and Mossotti's relation. A single permittivity is a mean over directions, and the single index and the reflectance follow from the mean electronic permittivity. The principal indices are listed lowest first, and the birefringence is their spread.", "Tensors have x along a and y in the plane of a and b, and a Born tensor is that of the atom at its site's listed position, with a row for each direction of the field.", "The structure's stability wasn't tested in HSE06."], "caution": "Some of these results are doubtful; see the notes after them.", "structure": {"cell": {"a": 3.145, "c": 17.35}, "sites": [["Cu", "3a", 0, 0, 0], ["Nb", "3b", 0, 0, 0.5], ["N", "6c", 0, 0, 0.1058]], "relaxed_in": "r²SCAN", "starting_structure": "a calculated one from the Materials Cloud three-dimensional crystals database, as copied in the data set Massive Atomic Diversity"}, "values": {"electronic_permittivity": 11.9, "refractive_index": 3.45, "principal_refractive_indices": [3.073, 3.628, 3.628], "birefringence": 0.556, "reflectance_below_the_gap": 0.303, "electronic_polarisability_Å3_per_formula_unit": 9.28, "electronic_permittivity_tensor": [[13.2, 0, 0], [0, 13.2, 0], [0, 0, 9.44]], "born_charges_e": [{"site": "Cu", "mean": 0.38, "tensor": [[0.44, 0, 0], [0, 0.44, 0], [0, 0, 0.27]]}, {"site": "Nb", "mean": 7.63, "tensor": [[9.29, 0, 0], [0, 9.29, 0], [0, 0, 4.29]]}, {"site": "N", "mean": -4.0, "tensor": [[-4.87, 0, 0], [0, -4.87, 0], [0, 0, -2.28]]}]}, "ground_state": {"method": "r²SCAN", "program": "dft", "energy_above_hull_meV_per_atom": 137, "magnetic_order": "none"}, "notes_on_the_results": {"notes": ["Where the gap without exact exchange is narrow or closed, as it is here, HSE06's electronic permittivity can be far off.", "The remaining notes are on the crystal's structure and ground state.", "In r²SCAN, a gap as narrow as this crystal's is often half the real one, or less."]}, "run_times": {"this_property": ["HSE06 single point (4 atoms, 196 k-points): 6 s on 16 vCPUs (AMD EPYC).", "HSE06 DFPT permittivity and Born charges with their ground state (4 atoms, 196 k-points, 1,728-point k-mesh for the field's response in a reduced basis, 4,576-point k-mesh for the sum of the electric susceptibility, 4×4×4 k-mesh for the exact exchange in that response): 7.5 min on 32 vCPUs (AMD EPYC).", "Together these used 4.0 vCPU-hours."]}}